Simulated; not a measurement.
{"formula": "CaMgS2", "space_group": "R-3m", "property": "Seebeck coefficient against doping and temperature", "of": {"carriers": "electrons"}, "method": {"name": "Boltzmann equation at a constant relaxation time, on r²SCAN's bands with spin–orbit coupling", "program": "The DFT code and BoltzTraP2 26.3.1", "known_error": "In our only tests with gaps over 1 eV in r²SCAN, on three oxides and TiCoSb, whose gaps reach 2.2 eV, it fell short of all 14 measured coefficients, typically by a third."}, "notes": ["BoltzTraP2 interpolated the bands from 214 k-points that symmetry leaves distinct, and misses further points near the edges by about 1 meV.", "Each mass is that of one parabolic band with as many electrons and the same conductivity or Seebeck coefficient.", "The values without an axis are for grains of all orientations side by side.", "While one sign of carrier conducts, the coefficient depends on how the relaxation time changes with energy, and not on its length. The second set of values has scattering in proportion to the density of states, which in doped crystals missed measurements by more, nearly always falling short, and sometimes had the wrong sign.", "The highest power factor is sought among the dopings of 10¹⁷ to 10²¹ per cm³ that give the coefficient the carriers' own sign, and leave the Fermi level within 0.5 eV of the gap.", "Doping only moves the Fermi level in the static crystal's bands, which is crude at 10²¹ per cm³. Phonon drag and polarons are left out, and whether the crystal can be so doped or so heated isn't calculated.", "The remaining notes are on the crystal's structure and ground state.", "The gap in r²SCAN is typically 20 to 30% too narrow, by our tests."], "values": {"net_doping_per_cm3": [1e+18, 1e+19, 1e+20, 1e+21], "seebeck_coefficient_microvolt_per_K": {"300 K": [-509, -313, -135, -35], "600 K": [-600, -402, -212, -69], "900 K": [-653, -455, -261, -99]}, "seebeck_coefficient_with_scattering_by_density_of_states_microvolt_per_K": {"300 K": [-459, -265, -99, -18], "600 K": [-550, -353, -167, -39], "900 K": [-602, -404, -213, -61]}, "seebeck_coefficient_by_axis_microvolt_per_K": {"a": {"300 K": [-509, -313, -135, -35], "600 K": [-600, -403, -212, -70], "900 K": [-654, -457, -263, -102]}, "c": {"300 K": [-508, -312, -134, -33], "600 K": [-598, -400, -210, -66], "900 K": [-650, -452, -258, -94]}}, "conductivity_over_relaxation_time_1e18_per_ohm_m_s": {"300 K": [0.061, 0.61, 6.0, 53], "600 K": [0.059, 0.58, 5.8, 52], "900 K": [0.056, 0.56, 5.6, 51]}, "conductivity_over_relaxation_time_by_axis_1e18_per_ohm_m_s": {"a": {"300 K": [0.061, 0.61, 6.0, 54], "600 K": [0.059, 0.59, 5.9, 54], "900 K": [0.058, 0.58, 5.7, 53]}, "c": {"300 K": [0.059, 0.59, 5.8, 50], "600 K": [0.057, 0.57, 5.6, 49], "900 K": [0.054, 0.54, 5.3, 48]}}, "fermi_level_above_the_conduction_band_bottom_eV": {"300 K": [-0.09, -0.03, 0.06, 0.3], "600 K": [-0.23, -0.11, 0.03, 0.29], "900 K": [-0.4, -0.22, -0.02, 0.28]}, "conductivity_mass_in_electron_masses": {"300 K": [0.46, 0.47, 0.47, 0.53], "600 K": [0.48, 0.48, 0.49, 0.54], "900 K": [0.5, 0.5, 0.5, 0.55]}, "seebeck_mass_in_electron_masses": {"300 K": [1.1, 1.1, 1.1, 1.2], "600 K": [1.1, 1.1, 1.1, 1.2], "900 K": [1.1, 1.1, 1.2, 1.2]}, "highest_power_factor_over_relaxation_time_1e10_W_per_m_K2_s": {"300 K": 11, "600 K": 30, "900 K": 53}, "doping_at_that_power_factor_per_cm3": {"300 K": 1e+20, "600 K": 3e+20, "900 K": 5e+20}, "seebeck_coefficient_at_that_power_factor_microvolt_per_K": {"300 K": -130, "600 K": -136, "900 K": -138}, "gap_of_these_bands_eV": 3.19}, "structure": {"cell": {"a": 3.855, "c": 18.884}, "sites": [["Ca", "3a", 0, 0, 0], ["Mg", "3b", 0, 0, 0.5], ["S", "6c", 0, 0, 0.2431]], "relaxed_in": "r²SCAN", "starting_structure": "a calculated one from the Materials Project"}, "ground_state": {"method": "r²SCAN", "program": "dft", "energy_above_hull_meV_per_atom": 28, "magnetic_order": "none"}, "notes_on_the_results": {"notes": ["The bands have a gap of 3.19 eV, against a gap of 3.20 eV without spin–orbit coupling.", "Within 0.3 eV of their bottom, the conduction bands have minima at the zone-boundary point k = (0, 0.5, 1) (3 valleys). Here k is in the reciprocal axes of the conventional cell. Valleys with a barrier of under 15 meV between them count as one."]}, "run_times": {"this_property": ["r²SCAN+SOC single point with band energies, 3 runs (4 atoms, 108 k-points): from 9 s (bands at 58 k-points) to 11 s (bands at 96 k-points) on 4 vCPUs (Intel Xeon), summing to 31 s.", "BoltzTraP2, band interpolation and Boltzmann transport (4 atoms, 6 bands, 214 irreducible k-points): 5 s on 4 vCPUs (AMD EPYC).", "BoltzTraP2, band interpolation and search for valleys (4 atoms, 6 bands, 214 irreducible k-points): 3 s on 4 vCPUs (AMD EPYC).", "Together these used 2.6 vCPU-minutes."]}}